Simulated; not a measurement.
{"formula": "RbSiH", "space_group": "P2_1/m", "property": "refractive index and optical absorption", "method": {"name": "r²SCAN+rVV10 by independent particles, moved to HSE06's gap, without excitons, local fields, phonons or spin–orbit coupling", "program": "dft", "known_error": "In our tests on 54 crystals with direct gaps over 1.2 eV, it missed the refractive index measured below the gap by 3% on average, while Abbe numbers were about a quarter too high, and absorption near the edge was often only half the measured."}, "notes": ["Local fields would lower the index and the absorption most for light polarised perpendicular to its layers. In our tests on four layered semiconductors, that index less the one within the layers was 0.2 to 0.6 too high, so a large birefringence may be half the real one, and a small one many times too small or of the wrong sign.", "The onsets share the error of HSE06's gap. In our tests on 150 semiconductors to which it gave 1 to 4 eV, HSE06 missed the measured gap by 0.3 eV on average, and was up to about 1 eV too narrow in ionic ones.", "Coordinates of k are in the reciprocal axes of the conventional cell."], "caution": "Some of these results are doubtful; see the notes after them.", "structure": {"cell": {"a": 5.298, "b": 3.993, "c": 7.13, "beta": 110.05}, "sites": [["Rb", "2e", 0.1689, 0.25, 0.3066], ["Si", "2e", 0.422, 0.25, 0.8922], ["H", "2e", 0.1409, 0.25, 0.9112]], "relaxed_in": "r²SCAN+rVV10", "starting_structure": "a calculated one from the Alexandria database"}, "values": {"refractive_index_at_long_wavelengths": 2.55, "electronic_permittivity": 6.49, "refractive_index_at_589_nm": 3.24, "refractive_index_at_589_nm_by_polarisation": {"at 4° from a": 2.3, "nearly perpendicular to the ab plane": 2.89, "along b": 4.23}, "birefringence_at_long_wavelengths": 0.742, "birefringence_at_589_nm": 1.934, "abbe_number": null, "onset_of_direct_absorption_at_1_per_μm_eV": 1.45, "onset_above_band_gap_eV": 0.12, "onset_of_direct_absorption_at_10_per_μm_eV": 2.09, "direct_absorption_at_589_nm_per_μm": 10, "efficiency_of_an_ideal_solar_cell_0.5_μm_thick_by_direct_absorption_percent": 28.7}, "ground_state": {"method": "r²SCAN+rVV10", "program": "dft", "energy_above_hull_meV_per_atom": 41, "magnetic_order": "none"}, "notes_on_the_results": {"notes": ["Every transition is moved up by 0.30 eV, which makes the least direct gap 1.43 eV, as in HSE06. The band gap in HSE06 is 1.32 eV, and without phonons nothing is absorbed between the two.", "The transition across r²SCAN+rVV10's least direct gap, at a point near k = (0.29, 0, 0.28), is allowed: its Kane energy 2|p|²/m is 1.04 eV, as a mean over polarisations.", "Some polarisation reaches 1 per μm at 1.43 eV, and at 2.08 eV all of them do, a spread of 0.65 eV. The first polarisation lies at 36° from c and the last at 16° from a, 89° apart.", "Up to 8 eV, the mean ε₂, smoothed by 0.1 eV, has peaks of 11 at 2.7 eV, 4.7 at 4.6 eV and 5.4 at 5.5 eV.", "Light of 589 nm lies above the direct gap, so the index there is the real part of a complex one, which we haven't tested and which can change fast with the wavelength. The mean index rises by 0.5306 from 656 to 486 nm, for an Abbe number of 4.2, which doesn't count, since the crystal absorbs at or near those wavelengths.", "Sunlight (AM1.5G) offers 35.3 mA/cm² above the band gap of 1.32 eV, of which a film 500 nm thick on a mirror, with no reflection at its front, absorbs 30.4 by direct transitions. With only the radiative loss of a perfect absorber with that gap, a film's efficiency would be 28.7%.", "The remaining notes are on the crystal's structure and ground state.", "At its size, the gap in r²SCAN+rVV10 is typically 20 to 40% too narrow, by our tests, and can be under half the real one."]}, "run_times": {"this_property": ["HSE06 single point with band energies (6 atoms, 120 k-points, bands at 6 k-points): 11 s on 16 vCPUs (Intel Xeon).", "r²SCAN+rVV10 single point with independent-particle optics (6 atoms, 120 k-points, 60-point k-mesh for the optics, 41 bands, k·p interpolation between the k-points): 28 s on 4 vCPUs (Intel Xeon).", "r²SCAN+rVV10 single point with independent-particle optics (6 atoms, 120 k-points, 1 k-point for the optics, 10 empty bands): 18 s on 4 vCPUs (Intel Xeon).", "Together these used 6.0 vCPU-minutes."]}}